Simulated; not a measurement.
{"material": "Fm-3m ScSe(100) on R-3 Mo₃Te₄(11-20)", "family": "joints between two conductors", "design": {"substrate": "Mo3Te4", "film": "ScSe", "fit": 1}, "method": "One abrupt interface between two stoichiometric slabs in vacuum, at 0 K, with the film strained to the substrate. Indices are on the axes of each space group's standard setting. Each crystal was relaxed beforehand in r²SCAN+rVV10 in VASP. The learned potential PET-MAD ranked its faces and endings, and with D3 chose the arrangement, and but for magnetic metals and some other magnets set the film's thinning and inner displacements and each slab's far face, which DFT holds as they are. r²SCAN+rVV10 in our DFT code (PAW, 480 eV, dipole correction) relaxed up to 6 Å on each side of the interface, and the same atoms of each slab alone, for up to three pairs of endings. The values are those of the pair with the highest work of separation less the cost of its two cuts, which is the potential's less what the bare slabs gain in DFT.", "check_against_measurements": {"summary": "The works were compared with published values for 30 pairs. The 6 pairs of solid elements, whose values rest on estimated surface energies, were 0.27 J/m² off (root mean square), but the 24 of a metal on a carbide, nitride or boride, mostly measured as liquid drops and then raised by 28% (the median by which the solid metals' calculated surface energies exceed their liquids' measured surface tensions), were 1.3 J/m² too high on average, and their differences hardly beat predicting none (1.15 against 1.26 J/m²). The work functions of 41 faces, nearly all of elements, were 0.31 eV off, and 0.11 eV too low on average. Works between other compounds, and the distance, are unchecked. About a fifth of the library was added after this comparison: most of its magnets, ordered alloys and semimetals, every crystal of over 24 atoms, and those with Pr, Nd or a noble gas.", "properties": {"work of separation": {"bar": "missed, with an error in a change of 1.18 J/m², against a bar of 0.45 and 1.44 for predicting no change", "least_change_taken_as_resolved": "1.45 J/m²"}, "contact potential": {"bar": "missed, with an error in a change of 0.41 eV, against a bar of 0.30 and 0.82 for predicting no change", "least_change_taken_as_resolved": "0.45 eV"}}}, "warnings": ["Nothing tests how far the two crystals would react in time, or whether this interface could be grown. Other faces, endings or oxygen contents can give very different values."], "substrate": {"formula": "Mo3Te4", "space_group": "R-3", "lattice_lengths_A": [10.278, 10.278, 11.773], "face": "(11-20)", "cells_in_the_ending": 1, "outer_planes_before_relaxing": "Te, Te at 1.3 Å, MoTe at 1.8 Å, Mo₂ at 2.4 Å (the cut goes through a plane of Te₂, and leaves it partly filled, with Te)", "on_the_relaxed_bare_face": "each element's outermost atom lies at a depth of 0.0 Å for Te and 1.6 Å for Mo", "bare_work_function_eV": 5.17}, "film": {"formula": "ScSe", "space_group": "Fm-3m", "lattice_lengths_A": [5.454, 5.454, 5.454], "face": "(100)", "cells_in_the_ending": 1, "outer_planes_before_relaxing": "ScSe, ScSe at 2.7 Å", "on_the_relaxed_bare_face": "each element's outermost atom lies at a depth of 0.0 Å for Se and 0.4 Å for Sc", "note": "The lattice lengths are the unstrained crystal's, and the bare levels the strained film's.", "bare_work_function_eV": 2.99}, "fit": "9 cells of ScSe(100) on 2 of Mo₃Te₄(11-20), with [011] along [0001], in 139.7 Å² and 174 atoms; the film is strained by +2.6% and +1.8% in the plane and −0.4% along its normal", "values": {"work_of_separation_J_per_m2": 0.58, "shortest_distance_across_A": 2.8, "contact_potential_eV": -2.18}, "standard_errors": {}, "definitions": {"work_of_separation_J_per_m2": "The energy to part the interface into two relaxed slabs, with the film still strained.", "shortest_distance_across_A": "The shortest distance between an atom of the substrate and one of the film.", "contact_potential_eV": "The film's work function less the substrate's, on the bare faces that join."}, "search": ["the learned potential PET-MAD, with D3's dispersion, relaxed 32 placings, and has a work of separation of 0.63 J/m² for this one", "Mo₃Te₄ ends, before relaxing and in one cell of its face, in Te, Te at 1.3 Å, MoTe at 1.8 Å, Mo₂ at 2.4 Å (the cut goes through a plane of Te₂, and leaves it partly filled, with Te)", "ScSe ends, before relaxing and in one cell of its face, in ScSe, ScSe at 2.7 Å"], "other_endings": [], "bonding": "shortest distance across 2.80 Å (Sc–Te, the film's atom first); contacts within 1.17 times their covalent radii and 0.7 Å of both atoms' shortest: Sc–Te 5.7 per nm² at 2.80–3.14 Å, Sc–Mo 1.4 per nm² at 3.00–3.11 Å", "structure": {"cell_A": [[6.494, 9.82, 0.0], [-7.734, 9.82, 0.0], [0.0, 0.0, 43.2]], "symbols": "Te Te Mo Te Mo Mo Te Te Mo Mo Te Mo Te Te Te Te Mo Te Mo Mo Te Te Mo Mo Te Mo Te Te Te Te Mo Te Mo Mo Te Te Mo Mo Te Mo Te Te Te Te Mo Te Mo Mo Te Te Mo Mo Te Mo Te Te Te Te Mo Te Mo Mo Te Te Mo Mo Te Mo Te Te Te Te Mo Te Mo Mo Te Te Mo Mo Te Mo Te Te Sc Se Sc Se Sc Se Sc Se Sc Se Sc Se Sc Se Sc Se Sc Se Sc Se Sc Se Sc Se Sc Se Sc Se Sc Se Sc Se Sc Se Sc Se Sc Se Sc Se Sc Se Sc Se Sc Se Sc Se Sc Se Sc Se Sc Se Sc Se Sc Se Sc Se Sc Se Sc Se Sc Se Sc Se Sc Se Sc Se Sc Se Sc Se Sc Se Sc Se Sc Se Sc Se Sc Se Sc Se Sc Se", "substrate_atoms": 84, "positions_from_the_learned_potential_A": [[2.51, 4.14, 6.84], [-1.73, 14.19, 8.07], [3.73, 5.94, 8.52], [1.45, 7.41, 8.63], [-4.07, 13.14, 9.18], [1.47, 4.77, 9.36], [5.13, 7.78, 9.97], [-6.34, 11.87, 9.98], [-2.7, 14.94, 10.65], [2.81, 6.58, 10.89], [-2.59, 12.24, 11.31], [-5.02, 13.7, 11.55], [0.49, 5.51, 11.88], [2.11, 9.15, 11.94], [-3.67, 15.42, 13.2], [5.69, 9.22, 13.27], [-3.66, 10.85, 13.6], [-6.05, 12.29, 13.79], [3.36, 8.17, 14.24], [1.14, 9.64, 14.49], [-2.3, 12.66, 15.13], [1.06, 6.98, 15.13], [-2.38, 10.0, 15.78], [-4.6, 11.47, 16.02], [4.81, 7.35, 16.48], [2.42, 8.79, 16.67], [-6.93, 10.42, 17.0], [2.43, 4.22, 17.07], [-3.38, 10.58, 18.35], [-1.7, 14.13, 18.49], [3.79, 5.94, 18.64], [1.19, 7.32, 18.68], [-4.02, 13.14, 19.53], [1.46, 4.72, 19.6], [5.11, 7.88, 20.08], [-6.25, 12.02, 20.67], [-2.7, 15.09, 20.91], [2.71, 6.77, 20.8], [-2.66, 12.51, 22.08], [2.8, 4.27, 21.88], [0.49, 5.76, 22.12], [3.92, 6.57, 23.12], [1.89, 13.96, 6.84], [-1.11, 4.38, 8.07], [-3.38, 5.94, 8.52], [-5.66, 7.41, 8.63], [3.04, 13.14, 9.18], [0.85, 14.59, 9.36], [-1.99, 7.78, 9.97], [0.77, 11.87, 9.98], [-2.08, 5.12, 10.65], [-4.31, 6.58, 10.89], [4.52, 12.24, 11.31], [2.1, 13.7, 11.55], [-0.13, 15.33, 11.88], [-5.0, 9.15, 11.94], [-3.05, 5.6, 13.2], [-1.42, 9.22, 13.27], [3.45, 10.85, 13.6], [1.06, 12.29, 13.79], [-3.75, 8.17, 14.24], [-5.97, 9.64, 14.49], [-1.68, 2.84, 15.13], [0.44, 16.8, 15.13], [4.73, 10.0, 15.78], [2.51, 11.47, 16.02], [-2.3, 7.35, 16.48], [-4.69, 8.79, 16.67], [0.18, 10.42, 17.0], [1.81, 14.04, 17.07], [3.72, 10.55, 18.34], [-1.11, 4.21, 18.39], [-3.32, 5.92, 18.67], [-5.81, 7.4, 18.84], [3.05, 13.09, 19.51], [0.86, 14.57, 19.62], [-1.99, 7.83, 20.12], [0.78, 12.01, 20.64], [-2.02, 5.12, 20.81], [-4.31, 6.69, 20.97], [4.41, 12.38, 22.0], [2.18, 14.0, 21.87], [-0.12, 15.59, 22.3], [-2.81, 6.17, 23.13], [0.57, 10.07, 36.04], [3.31, 10.61, 36.36], [3.31, 10.61, 33.6], [0.58, 10.07, 33.48], [0.58, 10.07, 30.84], [3.31, 10.62, 30.84], [3.31, 10.61, 28.1], [0.58, 10.08, 28.18], [0.57, 10.09, 25.6], [3.29, 10.64, 25.33], [3.87, 7.88, 36.04], [-1.13, 18.25, 36.36], [-1.12, 18.25, 33.6], [3.88, 7.88, 33.48], [3.88, 7.89, 30.84], [-1.12, 18.26, 30.84], [-1.13, 18.3, 28.09], [3.88, 7.87, 28.18], [3.87, 7.97, 25.56], [-1.12, 18.26, 25.34], [-0.56, 15.52, 36.04], [-4.32, 6.25, 36.36], [-4.32, 6.25, 33.6], [-0.56, 15.52, 33.48], [-0.56, 15.53, 30.84], [-4.32, 6.25, 30.84], [-4.35, 6.28, 28.25], [-0.59, 15.52, 28.11], [-0.54, 15.48, 25.29], [-4.48, 6.31, 25.68], [2.74, 13.34, 36.04], [-1.02, 4.07, 36.36], [-1.02, 4.06, 33.6], [2.74, 13.34, 33.48], [2.74, 13.35, 30.84], [-1.02, 4.07, 30.84], [-1.02, 4.06, 28.13], [2.74, 13.35, 28.06], [3.0, 13.44, 24.62], [-0.88, 4.08, 25.43], [-0.46, 1.34, 36.04], [-5.46, 11.7, 36.36], [-5.45, 11.7, 33.6], [-0.45, 1.34, 33.48], [-0.45, 1.34, 30.84], [-5.45, 11.71, 30.84], [-5.47, 11.71, 28.08], [-0.46, 1.35, 28.16], [-0.47, 1.32, 25.54], [-5.5, 11.72, 25.27], [-4.89, 8.98, 36.04], [-2.16, 9.52, 36.36], [-2.15, 9.52, 33.6], [-4.89, 8.97, 33.48], [-4.89, 8.98, 30.84], [-2.15, 9.53, 30.84], [-2.15, 9.51, 28.1], [-4.9, 9.01, 28.19], [-4.93, 9.03, 25.62], [-2.17, 9.53, 25.32], [-1.59, 6.79, 36.04], [1.14, 7.34, 36.36], [1.15, 7.34, 33.6], [-1.59, 6.79, 33.48], [-1.59, 6.8, 30.84], [1.15, 7.34, 30.84], [1.14, 7.37, 28.13], [-1.6, 6.79, 28.19], [-1.57, 6.83, 25.57], [1.12, 7.42, 25.42], [1.71, 4.61, 36.04], [-3.29, 14.98, 36.36], [-3.29, 14.97, 33.6], [1.71, 4.61, 33.48], [1.71, 4.62, 30.84], [-3.29, 14.98, 30.84], [-3.32, 14.93, 28.26], [1.7, 4.62, 28.07], [1.89, 4.8, 24.67], [-3.18, 14.79, 25.69], [-2.73, 12.25, 36.04], [0.01, 12.79, 36.36], [0.01, 12.79, 33.6], [-2.72, 12.25, 33.48], [-2.72, 12.25, 30.84], [0.01, 12.8, 30.84], [0.02, 12.77, 28.09], [-2.72, 12.21, 28.07], [-2.78, 12.24, 24.97], [0.07, 12.76, 25.31]], "relaxed_positions_A": [[2.51, 4.14, 6.84], [-1.73, 14.19, 8.07], [3.73, 5.94, 8.52], [1.45, 7.41, 8.63], [-4.07, 13.14, 9.18], [1.47, 4.77, 9.36], [5.13, 7.78, 9.97], [-6.34, 11.87, 9.98], [-2.7, 14.94, 10.65], [2.81, 6.58, 10.89], [-2.59, 12.24, 11.31], [-5.02, 13.7, 11.55], [0.49, 5.51, 11.88], [2.11, 9.15, 11.94], [-3.67, 15.42, 13.2], [5.69, 9.22, 13.27], [-3.66, 10.85, 13.6], [-6.05, 12.29, 13.79], [3.36, 8.17, 14.24], [1.14, 9.64, 14.49], [-2.3, 12.66, 15.13], [1.06, 6.98, 15.13], [-2.38, 10.0, 15.78], [-4.6, 11.47, 16.02], [4.81, 7.35, 16.48], [2.42, 8.79, 16.67], [-6.93, 10.42, 17.0], [2.43, 4.22, 17.07], [-3.38, 10.56, 18.35], [-1.73, 14.16, 18.51], [3.74, 5.94, 18.69], [1.23, 7.36, 18.8], [-4.05, 13.14, 19.49], [1.45, 4.71, 19.62], [5.0, 7.9, 20.18], [-6.27, 11.95, 20.63], [-2.72, 15.05, 20.94], [2.69, 6.68, 20.91], [-2.66, 12.41, 22.05], [2.78, 4.14, 21.88], [0.47, 5.61, 22.16], [3.89, 6.37, 23.19], [1.89, 13.96, 6.84], [-1.11, 4.38, 8.07], [-3.38, 5.94, 8.52], [-5.66, 7.41, 8.63], [3.04, 13.14, 9.18], [0.85, 14.59, 9.36], [-1.99, 7.78, 9.97], [0.77, 11.87, 9.98], [-2.08, 5.12, 10.65], [-4.31, 6.58, 10.89], [4.52, 12.24, 11.31], [2.1, 13.7, 11.55], [-0.13, 15.33, 11.88], [-5.0, 9.15, 11.94], [-3.05, 5.6, 13.2], [-1.42, 9.22, 13.27], [3.45, 10.85, 13.6], [1.06, 12.29, 13.79], [-3.75, 8.17, 14.24], [-5.97, 9.64, 14.49], [-1.68, 2.84, 15.13], [0.44, 16.8, 15.13], [4.73, 10.0, 15.78], [2.51, 11.47, 16.02], [-2.3, 7.35, 16.48], [-4.69, 8.79, 16.67], [0.18, 10.42, 17.0], [1.81, 14.04, 17.07], [3.73, 10.53, 18.34], [-1.12, 4.24, 18.43], [-3.35, 5.92, 18.71], [-5.78, 7.44, 18.92], [3.03, 13.1, 19.48], [0.84, 14.6, 19.62], [-2.05, 7.83, 20.21], [0.73, 11.99, 20.53], [-2.07, 5.1, 20.87], [-4.33, 6.64, 21.03], [4.3, 12.29, 21.96], [2.08, 13.93, 21.84], [-0.15, 15.54, 22.29], [-2.9, 6.05, 23.2], [0.55, 9.9, 36.2], [3.29, 10.45, 36.53], [3.29, 10.45, 33.76], [0.56, 9.9, 33.64], [0.56, 9.91, 31.01], [3.29, 10.45, 31.01], [3.3, 10.47, 28.22], [0.56, 9.93, 28.33], [0.54, 9.96, 25.73], [3.3, 10.46, 25.45], [3.85, 7.72, 36.2], [-1.15, 18.08, 36.53], [-1.14, 18.08, 33.76], [3.86, 7.72, 33.64], [3.86, 7.72, 31.01], [-1.14, 18.09, 31.01], [-1.12, 18.15, 28.2], [3.87, 7.73, 28.32], [3.89, 7.67, 25.67], [-1.14, 18.1, 25.45], [-0.58, 15.36, 36.2], [-4.34, 6.08, 36.53], [-4.34, 6.08, 33.76], [-0.58, 15.36, 33.64], [-0.58, 15.36, 31.01], [-4.34, 6.09, 31.01], [-4.33, 6.16, 28.39], [-0.6, 15.36, 28.26], [-0.57, 15.32, 25.39], [-4.49, 6.11, 25.83], [2.72, 13.17, 36.2], [-1.04, 3.9, 36.53], [-1.04, 3.9, 33.76], [2.72, 13.17, 33.64], [2.72, 13.18, 31.01], [-1.04, 3.91, 31.01], [-1.03, 3.9, 28.27], [2.72, 13.2, 28.24], [3.05, 13.23, 24.6], [-0.91, 3.92, 25.56], [-0.48, 1.17, 36.2], [-5.48, 11.54, 36.53], [-5.47, 11.54, 33.76], [-0.47, 1.17, 33.64], [-0.47, 1.18, 31.01], [-5.47, 11.54, 31.01], [-5.51, 11.52, 28.19], [-0.48, 1.19, 28.32], [-0.47, 1.16, 25.71], [-5.51, 11.59, 25.39], [-4.91, 8.81, 36.2], [-2.18, 9.36, 36.53], [-2.17, 9.35, 33.76], [-4.91, 8.81, 33.64], [-4.91, 8.82, 31.01], [-2.17, 9.36, 31.01], [-2.17, 9.35, 28.21], [-4.9, 8.85, 28.34], [-4.94, 8.87, 25.75], [-2.2, 9.4, 25.44], [-1.61, 6.63, 36.2], [1.12, 7.17, 36.53], [1.13, 7.17, 33.76], [-1.61, 6.63, 33.64], [-1.61, 6.63, 31.01], [1.13, 7.18, 31.01], [1.09, 7.26, 28.26], [-1.61, 6.64, 28.34], [-1.65, 6.63, 25.71], [1.08, 7.25, 25.55], [1.69, 4.45, 36.2], [-3.31, 14.81, 36.53], [-3.31, 14.81, 33.76], [1.69, 4.44, 33.64], [1.69, 4.45, 31.01], [-3.31, 14.82, 31.01], [-3.35, 14.79, 28.4], [1.68, 4.46, 28.23], [1.84, 4.67, 24.79], [-3.22, 14.64, 25.83], [-2.75, 12.08, 36.2], [-0.01, 12.63, 36.53], [-0.01, 12.63, 33.76], [-2.74, 12.08, 33.64], [-2.74, 12.09, 31.01], [-0.01, 12.63, 31.01], [0.02, 12.58, 28.18], [-2.73, 12.07, 28.25], [-2.82, 12.12, 24.89], [0.05, 12.62, 25.39]], "largest_force_eV_per_A": 0.075}, "run_times": ["structure search with the learned potential PET-MAD and D3 (174 atoms): 195 s on 16 vCPUs (AMD EPYC).", "r²SCAN+rVV10 relaxation of a slab in our DFT code, 3 runs (84 to 174 atoms): 259 to 1,544 s each on 16 vCPUs (Intel Xeon).", "r²SCAN+rVV10 single point of a slab in our DFT code (174 atoms): 685 s on 60 vCPUs (Intel Xeon).", "r²SCAN+rVV10 single point of a slab in our DFT code, 2 runs (84 to 90 atoms): 137 to 218 s each on 16 vCPUs (Intel Xeon)."]}